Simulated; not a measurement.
{"formula": "PbSe", "space_group": "Fm-3m", "property": "a dopant's or impurity's charge states, levels and formation energy", "of": {"defect": "Sr on Pb's site"}, "series": ["Guests on Pb's site in PbSe (Fm-3m)", "Sr on Pb's site in different crystals"], "results": {"r²SCAN+rVV10": {"method": {"name": "r²SCAN+rVV10 supercell at one k-point, searched from several starting structures in PBEsol, corrected for its size, and set against HSE06's band edges, with the energies of the states that are stable or nearly so from a larger supercell of 128 atoms at four k-points", "program": "VASP 6.6.1 for the supercells and the alignment of the band edges, and our DFT code for the host's permittivities, gap in HSE06 and competing phases, with our own scripts for the search, the relaxations and the size correction", "known_error": "As it's run here, against 16 measured levels of s and p elements on a site (12 in Si or Ge), this method was 0.09 eV off on average, or 7% of the gap (34% at worst), where guessing mid-gap is 31% off. That passed our mark. It gave no value for 2 more. For impurities of all sorts it missed our pass mark in Ge, since it lacked over a fifth of the levels and it often mistook the change from one guest to another: 29 levels were 24% of the gap off on average, and mostly too high. The tests of the method as it's run here weren't blind: the calculation, and our rules for which values count, were refined after results on those cases had been seen, though nothing was fitted to them. Formation energies were checked only for 8 interstitial 3d metals in Si, and were 0.43 eV (16%) from measured ones on average, and mostly too low.", "formation_energies": "They are VASP's, all lowered by 0.02 eV, which is our DFT code's difference from it on single points at a charge of 0, each with its own elements. That is because VASP's PAW files here are lighter."}, "values": {"host_band_gap_in_HSE06_eV": 0.72, "stable_charges": [0], "transition_levels": [], "formation_energy_with_fermi_level_at_valence_band_top_eV": {"0": 0.13}, "formation_energy_with_fermi_level_in_mid_gap_eV": 0.13, "growth_for_these_energies": {"favours_the_defect": "most", "chemical_potentials_from_elements_at_0_K_eV": {"Sr": -3.46, "Pb": 0.0}, "in_equilibrium_with": ["solid SrPbSe₂ from Alexandria"]}}, "bader_charges": {"method": "Bader's partition of r²SCAN+rVV10's density in our DFT code, on VASP's structures and spins, in units of e. They are usually much smaller than formal charges.", "by_the_cell's_charge": {"0": {"guest": 1.49, "atom_that_it_replaces": 0.96, "nearest_neighbours": [{"element": "Se", "count": 6, "mean_charge": -1.04, "in_the_perfect_crystal": -0.96}]}}}, "second_code": {"method": "Our DFT code repeated the stable states in r²SCAN+rVV10 as single points on VASP's structures and spins, with its own PAW files and its own energies of the elements. It then searched each for a lower electronic state, with the spin free and the atoms held. The structures, the band edges, any change in a larger supercell and any hydrogen-like estimate are taken from the first calculation, so those aren't checked.", "formation_energy_from_the_elements_in_mid_gap": {"VASP_eV": -3.31, "dft_eV": -3.33, "difference_as_percent": -0.6}, "search_by_charge": {"0": "It found no state more than 0.05 eV lower."}}}, "HSE06": {"method": {"name": "HSE06 supercell at one k-point, with the atoms relaxed from where r²SCAN+rVV10 left them after a search in PBEsol, and corrected for its size, with r²SCAN+rVV10's changes of energy in a larger supercell of 128 atoms at four k-points", "program": "Our DFT code, after the semilocal runs in VASP 6.6.1, with our own scripts for the search, the relaxations and the size correction", "known_error": "As it's run here, against 18 measured levels of s and p elements on a site (13 in Si or Ge), this method was 0.08 eV off on average, or 9% of the gap (36% at worst), and mostly too high, where guessing mid-gap is 32% off. That passed our mark. For impurities of all sorts it missed our pass mark in Ge, since it lacked over a fifth of the levels and it often mistook the change from one guest to another: 30 levels were 24% of the gap off on average, and mostly too high. The tests of the method as it's run here weren't blind: the calculation, and our rules for which values count, were refined after results on those cases had been seen, though nothing was fitted to them."}, "values": {"host_band_gap_eV": 0.72, "stable_charges": [0], "transition_levels": []}}, "DD-RSH-CAM": {"method": {"name": "DD-RSH-CAM supercell at one k-point, with the atoms relaxed from where r²SCAN+rVV10 left them after a search in PBEsol, and corrected for its size, with r²SCAN+rVV10's changes of energy in a larger supercell of 128 atoms at four k-points", "program": "Our DFT code, after the semilocal runs in VASP 6.6.1, with our own scripts for the search, the relaxations and the size correction", "known_error": "As it's run here, against 16 measured levels of s and p elements on a site (13 in Si or Ge), this method was 0.10 eV off on average, or 10% of the gap (42% at worst), and mostly too high, where guessing mid-gap is 31% off. That passed our mark. It gave no value for 2 more. For impurities of all sorts it missed our pass mark in Ge, since it lacked over a fifth of the levels and it often mistook the change from one guest to another: 30 levels were 23% of the gap off on average, and mostly too high. The tests of the method as it's run here weren't blind: the calculation, and our rules for which values count, were refined after results on those cases had been seen, though nothing was fitted to them."}, "values": {"host_band_gap_eV": 0.54, "stable_charges": [0], "transition_levels": []}}}, "agreement": "The functionals r²SCAN+rVV10, HSE06 and DD-RSH-CAM agree that this defect stays neutral, with no donor or acceptor level. These results aren't independent: the hybrids start from r²SCAN+rVV10's structures and spins, or from each other's, and try no other charge, and r²SCAN+rVV10 takes HSE06's band edges.", "formation_energy_from_the_elements_in_mid_gap": {"about": "The guest comes from its element at 0 K, and any atom that it replaces returns to its own, so no compound limits their chemical potentials. The Fermi level is in the middle of HSE06's gap, and each method has its own lowest charge there. The elements have r²SCAN's structures and magnetic orders in each method, but for weak moments and moves worth under 0.05 eV, and any change that r²SCAN found in a larger supercell is added in each. Unless it's noted otherwise, the r²SCAN and rev-vdW-DF2 values are VASP's, shifted by our DFT code's difference from it on single points in r²SCAN. The HSE06 value comes from the same code and supercells as its levels, with no dispersion forces. The rev-vdW-DF2 value comes from single points in VASP on r²SCAN's structures and spins, at each charge within 0.5 eV of the lowest in r²SCAN. HSE06's and rev-vdW-DF2's formation energies haven't been checked against measurements.", "r²SCAN+rVV10": {"program": "VASP, shifted towards our DFT code", "charge": 0, "energy_eV": -3.33}, "HSE06": {"program": "our DFT code", "charge": 0, "energy_eV": -3.24, "by_charge_with_fermi_level_at_valence_band_top_eV": {"0": -3.24}}, "rev-vdW-DF2": {"program": "VASP, shifted towards our DFT code", "charge": 0, "energy_eV": -3.07}, "agreement": {"on_the_sign": "they agree", "spread_eV": 0.26, "spread_as_percent_of_the_mean_size": 8}}, "explaining_quantities": {"about": "These are for the first supercell, and the charges that came out stable, except those whose energy is only an estimate. Each functional relaxes from the last one's structure, and stops once it's predicted to gain under 8 meV more (16 in r²SCAN, after its first step), so distances may be a few hundredths of an Å off its own minimum, or still the last one's. One k-point can split bonds that should be equal, by as much as 6% for a soft centre in a narrow gap, and so a splitting of that size doesn't show a real distortion. A guest's move off its site may be false too. Orbitals are Kohn–Sham ones at the supercell's one k-point, which misses the band edges, and count from that functional's own valence-band top with no correction for the cell's charge, so they aren't transition levels. The nearest atoms needn't all be bonded.", "host_band_edges_on_r²SCAN+rVV10's_structure_with_the_mean_potentials_aligned": {"r²SCAN+rVV10": {"valence_band_top_eV": 0.0, "conduction_band_bottom_eV": 0.57}, "HSE06": {"valence_band_top_eV": -0.12, "conduction_band_bottom_eV": 0.6}}, "host_static_permittivity_in_r²SCAN_principal_values": [215.4, 215.4, 215.4], "r²SCAN+rVV10": {"moments_and_shares": "within VASP's atomic spheres", "nearest_atoms_of_the_replaced_atom_Å": {"Se": [3.07, 3.07, 3.07, 3.07, 3.07, 3.07]}, "by_charge": {"0": {"no_atom_moved_in_this_functional": true, "nearest_atoms_Å": {"Se": [3.09, 3.09, 3.09, 3.09, 3.09, 3.09]}, "guest_off_its_site_Å": 0.0, "largest_move_of_a_host_atom_Å": 0.03, "the_cell's_moment_μB": 0, "highest_filled_orbital": {"eV": -0.35, "percent_on_the_guest": 0}, "lowest_empty_orbital": {"eV": 0.93, "percent_on_the_guest": 0}}}}, "HSE06": {"moments_and_shares": "Hirshfeld's and Voronoi's, in our DFT code", "nearest_atoms_of_the_replaced_atom_Å": {"Se": [3.07, 3.07, 3.07, 3.07, 3.07, 3.07]}, "by_charge": {"0": {"nearest_atoms_Å": {"Se": [3.07, 3.08, 3.07, 3.08, 3.08, 3.08]}, "guest_off_its_site_Å": 0.0, "largest_move_of_a_host_atom_Å": 0.02, "the_cell's_moment_μB": 0, "highest_filled_orbital": {"eV": -0.41, "percent_on_the_guest": 1}, "lowest_empty_orbital": {"eV": 1.1, "percent_on_the_guest": 0}}}}, "DD-RSH-CAM": {"moments_and_shares": "Hirshfeld's and Voronoi's, in our DFT code", "nearest_atoms_of_the_replaced_atom_Å": {"Se": [3.07, 3.07, 3.07, 3.07, 3.07, 3.07]}, "by_charge": {"0": {"nearest_atoms_Å": {"Se": [3.07, 3.07, 3.07, 3.07, 3.07, 3.07]}, "guest_off_its_site_Å": 0.0, "largest_move_of_a_host_atom_Å": 0.02, "the_cell's_moment_μB": 0, "highest_filled_orbital": {"eV": -0.43, "percent_on_the_guest": 1}, "lowest_empty_orbital": {"eV": 0.92, "percent_on_the_guest": 0}}}}}, "structure": {"host": {"relaxed_in": "r²SCAN+rVV10", "relaxed_by": "our DFT code", "cell": {"a": 6.141}, "sites": [["Pb", "4a", 0, 0, 0], ["Se", "4b", 0.5, 0.5, 0.5]], "starting_structure": "a measured one from the Crystallography Open Database"}, "defect_in_r²SCAN+rVV10": {"supercell_vectors_Å": [[9.211, 0.0, -9.211], [0.0, 9.211, -9.211], [9.211, 9.211, 0.0]], "the_16_nearest_atoms_from_the_guest_by_charge_Å": {"0": [["Se", -3.09, 0.0, 0.01], ["Se", 0.0, 3.09, 0.0], ["Se", 0.0, -3.09, 0.0], ["Se", 3.09, 0.0, -0.01], ["Se", 0.01, 0.0, -3.09], ["Se", -0.01, 0.0, 3.09], ["Pb", -0.01, -3.08, 3.06], ["Pb", -0.01, 3.08, 3.07], ["Pb", 3.07, 0.0, -3.07], ["Pb", -3.07, 3.08, 0.01], ["Pb", -3.07, -3.08, 0.01], ["Pb", 3.07, -3.08, 0.0], ["Pb", 3.07, 3.08, -0.01], ["Pb", 0.0, 3.08, -3.08], ["Pb", -3.08, 0.0, 3.08], ["Pb", 0.0, -3.08, -3.08]]}}}, "notes": {"on all the methods": ["Charges from +2 to −2 were calculated, in a supercell of 54 atoms whose images lie 13.0 Å apart. There, at one mean-value k-point, away from Γ, VASP relaxed 20 defect structures with PBEsol, and then, with r²SCAN+rVV10, the best at each charge that the defect held. A relaxation stops, often at its first step in the second functional, once it is predicted to gain under 4 meV more in the first or 8 meV in the second (16 after its first step), and that gain is counted. One that runs out of steps may have up to 50 meV left. The size correction (after Kumagai and Oba) uses a static permittivity of over 200. Of the structures in PBEsol, 4 began from random distortions, at a charge of 0. Where PBEsol left other forms near the best there, the lowest few were relaxed in r²SCAN+rVV10 too. That stage found no clearly lower state that is counted.", "An electron that might trap itself beside it wasn't sought.", "Only the nearest neighbours are listed, so longer bonds may be left out.", "Every value leaves out spin–orbit coupling, which in r²SCAN+rVV10 narrows the host's gap by 0.54 eV (95%).", "The host was relaxed with its symmetry kept. On a coarser k-mesh that both codes took, VASP's gap with the supercell's PAW files differs from our DFT code's in HSE06 by +0.020 eV (+2.7%), and in DD-RSH-CAM by +0.061 eV (+11.4%). The conduction-band bottom is set by our DFT code's gap, so depths below it from VASP's cells would change by as much against VASP's own.", "DD-RSH-CAM's share of exact exchange comes from the electronic permittivity in r²SCAN, and wasn't made self-consistent. Fitted to the screening in the random-phase approximation on r²SCAN's bands, its inverse range is 1.19 Å⁻¹.", "Spin–orbit coupling closes the host's gap in r²SCAN, or nearly does, and may invert its bands, so that gap's change may understate how far the edges move.", "The search can still miss a lower structure. In 91 settled defects of a random sample, twelve further random starting structures at each charge that they held lowered the least energy at some Fermi level by over 0.1 eV in 11, in r²SCAN's first supercell. The median of those falls was 0.4 eV (17% of the gap), and the largest 1.9 eV. Counting unstable charges too, 27 of 424 states fell by over 0.1 eV. This record's values include no such further random structures.", "To scale any error here, 0.1 eV is 14% of this crystal's gap in HSE06. The tests and other runs of ours that the methods' notes cite mostly used earlier builds of the programs."], "on r²SCAN+rVV10": ["Aligned by the mean electrostatic potential, HSE06's valence-band top lies 0.12 eV below r²SCAN+rVV10's, and its conduction-band bottom 0.03 eV above r²SCAN+rVV10's, whose gap is 0.57 eV with the supercell's settings. Unless it is said below, a deep level stays put while those edges move, so its depth changes by that edge's shift.", "With r²SCAN+rVV10, VASP also relaxed the states that are stable or nearly so in a larger supercell, of 128 atoms whose images lie 17.4 Å apart, and corrected them likewise. That changed their energies by +0.13 eV at 0. In that cell they and the perfect crystal were last relaxed with four k-points in place of one, which by itself changed their energies by up to 0.02 eV. The results include those changes, while the structures are the first cell's. Any other charge takes the change of the nearest one that was repeated. Counting from the valence-band top, the first cell alone gave no level in the gap. A still larger cell might move the formation energy by up to as much again, either way.", "The defect is neutral at every Fermi level, with no level in the gap.", "At a charge of 0, it has 6 Se at 3.09 Å, where Pb had 6 Se at 3.07 Å.", "With the Fermi level at the valence-band top, the formation energy is 2.37 eV at a charge of +2. By these runs that charge is never stable, and in a larger cell the defect may not keep it.", "The chemical potentials rest on energies at 0 K in r²SCAN+rVV10, by our DFT code, of the elements, the host and any competing phases, each relaxed within its symmetry and searched for lower magnetic states in small cells. Those phases were picked from lists of known and predicted crystals by earlier calculations and learned potentials' estimates, so one may have been missed. Unmeasured cells that seem to be only the host with a little of the guest weren't counted.", "The formation energy depends only on the difference between the two chemical potentials, and other pairs may give the same.", "The potentials depend on a compound of which our lists have no measured structure. If it isn't really so stable, the defect would usually cost less."], "on HSE06": ["Our DFT code then relaxed the perfect cell and two of the defect's structures in HSE06, on the same lattice but without dispersion forces. The perfect cell's atoms hardly moved. The valence-band top is the perfect cell's highest level, moved by HSE06's step from its k-point to the true top, and the gap of 0.7 eV is HSE06's by our DFT code.", "At each structure's end our DFT code searched for a lower electronic state, with the net spin free. The atoms were held in that search, so it can miss a state that is lower only once they have moved. For the states that count it found none more than 0.03 eV lower.", "With r²SCAN+rVV10, VASP also relaxed the states that are stable or nearly so in a larger supercell, of 128 atoms whose images lie 17.4 Å apart, and corrected them likewise. That changed their energies by +0.13 eV at 0. In that cell they and the perfect crystal were last relaxed with four k-points in place of one, which by itself changed their energies by up to 0.02 eV. HSE06 wasn't run in that cell, and its energies at those charges are given the same changes. Any other charge takes the change of the nearest one that was repeated.", "The defect is neutral at every Fermi level, with no level found in the gap. No positive state was found to be stable in the gap. No negative state was found to be stable in the gap.", "Counting from the valence-band top, the study from r²SCAN+rVV10's energies, in the same gap, has no level in the gap.", "At a charge of 0, it has 6 Se at 3.08 Å, where Pb had 6 Se at 3.07 Å.", "The defect's own relaxation in HSE06 gained 0.03 eV at +2 and 0.00 eV at 0."], "on DD-RSH-CAM": ["Our DFT code then relaxed the perfect cell and two of the defect's structures in DD-RSH-CAM, on the same lattice but without dispersion forces. The perfect cell's atoms hardly moved. The valence-band top is the perfect cell's highest level, moved by DD-RSH-CAM's step from its k-point to the true top, and the gap of 0.5 eV is DD-RSH-CAM's by our DFT code. DD-RSH-CAM's share of exact exchange falls from 100% at short range to 6% at long range, which is the inverse of the crystal's electronic permittivity, and is half way between at 0.4 Å.", "At each structure's end our DFT code searched for a lower electronic state, with the net spin free. The atoms were held in that search, so it can miss a state that is lower only once they have moved. For the states that count it found none more than 0.03 eV lower.", "With r²SCAN+rVV10, VASP also relaxed the states that are stable or nearly so in a larger supercell, of 128 atoms whose images lie 17.4 Å apart, and corrected them likewise. That changed their energies by +0.13 eV at 0. In that cell they and the perfect crystal were last relaxed with four k-points in place of one, which by itself changed their energies by up to 0.02 eV. DD-RSH-CAM wasn't run in that cell, and its energies at those charges are given the same changes. Any other charge takes the change of the nearest one that was repeated.", "The defect is neutral at every Fermi level, with no level found in the gap. No positive state was found to be stable in the gap. No negative state was found to be stable in the gap.", "Counting from the valence-band top, the study from r²SCAN+rVV10's energies, in HSE06's gap of 0.7 eV, has no level in the gap.", "At a charge of 0, it has 6 Se at 3.07 Å, where Pb had 6 Se at 3.07 Å.", "The defect's own relaxation in DD-RSH-CAM gained 0.02 eV at +2 and 0.00 eV at 0."]}, "run_times": ["HSE06 single point, with a search for lower states, in our DFT code (54 atoms): 208 s on 8 vCPUs (AMD EPYC).", "HSE06 relaxation, with a search for lower states, in our DFT code, 3 runs (54 atoms): 107 to 833 s each on 8 vCPUs (AMD EPYC, Intel Xeon).", "HSE06 band edges of the host in our DFT code (2 atoms): 6 s on 16 vCPUs (AMD EPYC).", "DD-RSH-CAM single point, with a search for lower states, in our DFT code (54 atoms): 393 s on 8 vCPUs (AMD EPYC).", "DD-RSH-CAM relaxation, with a search for lower states, in our DFT code, 3 runs (54 atoms): 129 to 1,074 s each on 8 vCPUs (AMD EPYC, Intel Xeon).", "DD-RSH-CAM band edges of the host in our DFT code (2 atoms): 6 s on 16 vCPUs (AMD EPYC).", "HSE06 single point of a reference in our DFT code, 2 runs (1 atoms): 14 to 15 s each on 8 vCPUs (AMD EPYC, Intel Xeon).", "r²SCAN+rVV10 single point, with a search for lower states, in our DFT code, 2 runs (54 atoms): 60 to 206 s each on 8 vCPUs (AMD EPYC, Intel Xeon).", "r²SCAN+rVV10 single point of a reference in our DFT code, 2 runs (1 atoms): 4 to 8 s each on 8 vCPUs (AMD EPYC, Intel Xeon)."]}